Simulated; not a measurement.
{"formula": "C15H12N2O4S", "space_group": "P-1", "property": "refractive index and optical absorption", "method": {"name": "r²SCAN+rVV10 by independent particles, moved to HSE06's gap, without excitons, local fields, phonons or spin–orbit coupling", "program": "dft", "known_error": "In our tests on three crystals of molecules or rare-gas atoms the refractive index was 6 to 9% too high, partly because their relaxed cells are denser than the measured ones."}, "notes": ["Local fields, which are strong in a molecule or a molecular ion, would lower the index most along its bonds, and can halve the birefringence, though they hardly changed a carbonate's.", "The onsets rest on HSE06's gap, which is too narrow in such crystals, and leave out excitons, which lower a real edge and so take back much of that error, or reverse it. In our two tests, that gap lay 0.3 and 0.4 eV above the measured edge of absorption.", "Coordinates of k are in the reciprocal axes of the conventional cell."], "caution": "The crystal's structure or ground state is in some doubt; see the notes after the results.", "values": {"refractive_index_at_long_wavelengths": 1.99, "electronic_permittivity": 3.96, "refractive_index_at_589_nm": 2.39, "refractive_index_at_589_nm_by_polarisation": {"at 36° from a": 1.6, "at 29° from c": 2.07, "at 28° from b": 3.21}, "birefringence_at_long_wavelengths": 0.771, "birefringence_at_589_nm": 1.611, "abbe_number": null, "onset_of_direct_absorption_at_1_per_μm_eV": 2.4, "onset_above_band_gap_eV": 0.02, "onset_of_direct_absorption_at_10_per_μm_eV": 2.41, "direct_absorption_at_589_nm_per_μm": 0, "efficiency_of_an_ideal_solar_cell_0.5_μm_thick_by_direct_absorption_percent": 12.7}, "structure": {"cell": {"a": 7.986, "b": 9.456, "c": 10.066, "alpha": 106.45, "beta": 96.96, "gamma": 113.54}, "sites": [["C", "2i", 0.0096, 0.2613, 0.1263], ["C", "2i", 0.0694, 0.4341, 0.1944], ["C", "2i", 0.0843, 0.2251, 0.0133], ["C", "2i", 0.1357, 0.7843, 0.6924], ["C", "2i", 0.1582, 0.631, 0.6806], ["C", "2i", 0.1915, 0.5299, 0.1329], ["C", "2i", 0.2114, 0.1751, 0.6438], ["C", "2i", 0.2614, 0.8175, 0.2819], ["C", "2i", 0.2762, 0.7069, 0.1665], ["C", "2i", 0.295, 0.0904, 0.4358], ["C", "2i", 0.3091, 0.9852, 0.3121], ["C", "2i", 0.3314, 0.2414, 0.4203], ["C", "2i", 0.3441, 0.3486, 0.6563], ["C", "2i", 0.3708, 0.2306, 0.2885], ["C", "2i", 0.3844, 0.7681, 0.0761], ["H", "2i", 0.0142, 0.7562, 0.6082], ["H", "2i", 0.0674, 0.1061, 0.9464], ["H", "2i", 0.0642, 0.1464, 0.6009], ["H", "2i", 0.179, 0.5783, 0.5765], ["H", "2i", 0.1987, 0.769, 0.359], ["H", "2i", 0.2285, 0.1618, 0.748], ["H", "2i", 0.2636, 0.8792, 0.6844], ["H", "2i", 0.2778, 0.661, 0.7668], ["H", "2i", 0.3095, 0.4368, 0.7278], ["H", "2i", 0.3787, 0.0415, 0.1264], ["H", "2i", 0.4024, 0.3177, 0.2344], ["H", "2i", 0.4914, 0.377, 0.6981], ["O", "2i", 0.0102, 0.4961, 0.3082], ["O", "2i", 0.1097, 0.8548, 0.8307], ["O", "2i", 0.2528, 0.0529, 0.5511], ["O", "2i", 0.3237, 0.3689, 0.52], ["N", "2i", 0.3578, 0.0777, 0.2251], ["N", "2i", 0.4809, 0.8203, 1.0066], ["S", "2i", 0.231, 0.4026, 0.9921]], "relaxed_in": "r²SCAN+rVV10", "starting_structure": "a measured one from the Crystallography Open Database"}, "ground_state": {"method": "r²SCAN+rVV10", "program": "dft", "energy_above_hull_meV_per_atom": 336, "magnetic_order": "none"}, "notes_on_the_results": {"notes": ["Every transition is moved up by 0.57 eV, which makes the least direct gap 2.40 eV, as in HSE06. The band gap in HSE06 is 2.38 eV, and without phonons nothing is absorbed between the two.", "The transition across r²SCAN+rVV10's least direct gap, at the zone-boundary point k = (0.5, 0, −0.5), is forbidden or nearly so: its Kane energy 2|p|²/m is under 0.01 eV. The first transition at that point whose mean Kane energy is 1 eV or more lies 0.05 eV higher. But absorption is strong just above that gap, so the transition across the least direct gap doesn't describe the edge.", "Some polarisation reaches 1 per μm at 2.40 eV, and at 3.30 eV all of them do, a spread of 0.90 eV. The first polarisation lies at 28° from b and the last at 16° from a, 73° apart.", "Up to 9 eV, the mean ε₂, smoothed by 0.1 eV, has 6 peaks, of which the lowest in energy and the most prominent are 7.9 at 2.6 eV, 1.2 at 3.4 eV, 1.3 at 4.1 eV and 1.8 at 4.8 eV.", "The mean index rises by 0.9208 from 656 to 486 nm, for an Abbe number of 1.5, which doesn't count, since the crystal absorbs at or near those wavelengths.", "Sunlight (AM1.5G) offers 7.8 mA/cm² above the band gap of 2.38 eV, of which a film 500 nm thick on a mirror, with no reflection at its front, absorbs 6.7. With only the radiative loss of a perfect absorber with that gap, a film's efficiency would be 12.7%.", "The remaining notes are on the crystal's structure and ground state.", "In our tests on crystals of molecules, so narrow a gap in r²SCAN+rVV10 was typically 25 to 40% narrower than HSE06's, which may itself be too narrow."]}, "run_times": {"this_property": ["HSE06 single point with band energies (68 atoms, 18 k-points, bands at 6 k-points): 47 s on 32 vCPUs (Intel Xeon).", "r²SCAN+rVV10 single point with independent-particle optics (68 atoms, 36 k-points, 271 bands, k·p interpolation between the k-points): 45 s on 16 vCPUs (AMD EPYC).", "r²SCAN+rVV10 single point with independent-particle optics (68 atoms, 36 k-points, 1 k-point for the optics, 87 empty bands): 41 s on 16 vCPUs (AMD EPYC).", "Together these used 48 vCPU-minutes."]}}